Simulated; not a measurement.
{"formula": "Cs3Tl2MgBr9", "space_group": "P-3m1", "property": "plasma frequency and Fermi velocity", "method": {"name": "r²SCAN+rVV10", "program": "The DFT code and BoltzTraP2 26.3.1", "known_error": "In our tests on 28 metals, its plasma frequencies missed the measured ones by 13% in the median and were mostly too high, most of all in the magnets Fe and FeSn, at 1.7 and 2.6 times the measured."}, "notes": ["BoltzTraP2 interpolated the bands from 16754 irreducible k-points. The sums over the Fermi surface are at 300 K, without spin–orbit coupling. The plasma frequency is Drude's, unscreened. All electrons are taken to have one mean free path λ, which isn't calculated. Correlations that make electrons heavier are left out."], "caution": "Some of these results are doubtful; see the notes after them.", "structure": {"cell": {"a": 7.931, "c": 9.722}, "sites": [["Cs", "1a", 0, 0, 0], ["Cs", "2d", "1/3", "2/3", 0.3399], ["Tl", "2d", "1/3", "2/3", 0.8288], ["Mg", "1b", 0, 0, 0.5], ["Br", "3e", 0.5, 0, 0], ["Br", "6i", 0.1589, 0.8411, 0.657]], "relaxed_in": "r²SCAN+rVV10", "starting_structure": "a calculated one from the Alexandria database"}, "values": {"plasma_frequency_eV": 0.47, "rms_fermi_velocity_1e5_m_per_s": 3.2, "resistivity_times_mean_free_path_1e-16_ohm_m2": 755, "lowest_plasma_frequency_eV": 0.18, "highest_plasma_frequency_eV": 0.55, "resistivity_times_mean_free_path_along_best_axis_1e-16_ohm_m2": 538, "resistivity_times_mean_free_path_along_worst_axis_1e-16_ohm_m2": null}, "ground_state": {"method": "r²SCAN+rVV10", "program": "dft", "energy_above_hull_meV_per_atom": 45, "magnetic_order": "none"}, "notes_on_the_results": {"notes": ["The plasma frequency is 0.55 eV in the ab plane and 0.18 along c, with a root mean square of 0.47. On their own k-mesh, these sums have 0.029 states per eV and atom at the Fermi level.", "The resistivity times λ is 538 × 10⁻¹⁶ Ω m² in the ab plane and 3900 along c, with a harmonic mean of 755. A product of over 999 isn't given as a value, since it is only rough, and the k-mesh's noise can make it far too low.", "A plasma frequency under 0.2 eV may be mostly the k-mesh's noise.", "In this method it has few carriers, whose number rests on a slight overlap of the bands, so these figures are only rough.", "The remaining notes are on the crystal's structure and ground state.", "The ground state's bands, in r²SCAN+rVV10, touch or overlap only slightly, and that functional can close a real gap."]}, "run_times": {"this_property": ["r²SCAN+rVV10 single point with band energies, 32 runs (15 atoms, 4×4×4 k-mesh): from 4 s (bands at 24 k-points) to 3.3 min (bands at 1,396 k-points) on 16 vCPUs, summing to 37 min.", "BoltzTraP2, band interpolation and Boltzmann transport, 6 runs (15 atoms, 2 bands): from 2 s (24 irreducible k-points) to 52 s (2,839 irreducible k-points) on 4 vCPUs (Intel Xeon), summing to 69 s.", "BoltzTraP2, band interpolation and Boltzmann transport, 2 runs (15 atoms, 2 bands): 3.7 min (7,846 irreducible k-points) and 22 min (16,754 irreducible k-points) on 32 vCPUs (Intel Xeon).", "Together these used 24 vCPU-hours."]}}